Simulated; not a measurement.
{"formula": "Na2MnTiF8", "space_group": "Cmmm", "property": "electric field gradients and quadrupole couplings", "method": {"name": "r²SCAN+U (U = 1.7 eV on Mn and 1.4 eV on Ti)", "program": "dft", "known_error": "In our tests on 74 crystals, none a known magnet or with a U, 83 quadrupole couplings lay typically 10% from the measured ones, but small ones can be far off, and in four salts with nearly degenerate d orbitals Fe's Mössbauer splittings were mostly 1.6 to 3 times too large."}, "notes": ["The gradients are for atoms at rest. Vzz is the tensor's principal value of largest size. A coupling is the size of eQVzz/h, for the isotope's tabulated quadrupole moment Q (Stone, IAEA, INDC(NDS)-0833, 2021). A site's number counts its element's sites in the structure's order.", "The gradients are those of the magnetic state, whose order, uneven filling of the orbitals or slight distortion can give a site a gradient or an asymmetry that the structure's symmetry forbids. Where it makes a site's atoms differ, the largest is given. An NQR line leaves out the hyperfine field of that order, which would split it.", "The remaining notes are on the crystal's structure and ground state.", "In our tests on five chlorides and bromides, the gap in r²SCAN with a U was up to 1.5 eV too narrow. We have tested no fluoride, whose gap may be several eV too narrow.", "r²SCAN+U can choose the wrong magnetic order, or give one to a crystal that really has none."], "caution": "Some of these results are doubtful; see the notes after them.", "structure": {"cell": {"a": 6.836, "b": 7.137, "c": 6.644}, "sites": [["Na", "4k", 0, 0, 0.2464], ["Mn", "2b", 0.5, 0, 0], ["Ti", "2c", 0.5, 0, 0.5], ["F", "4g", 0.2164, 0, 0], ["F", "4h", 0.2277, 0, 0.5], ["F", "8n", 0, 0.3216, 0.2896]], "relaxed_in": "r²SCAN+U (U = 1.7 eV on Mn and 1.4 eV on Ti)", "starting_structure": "a calculated one from the Alexandria database"}, "values": {"sites": {"Na": {"Vzz_1e21_V_per_m2": 0.66, "asymmetry": 0.31, "Vzz_axis": "along b (towards a neighbouring F)", "isotope": "23Na", "quadrupole_coupling_size_MHz": 1.66, "highest_NQR_line_MHz": 0.843}, "Mn": {"Vzz_1e21_V_per_m2": -12.8, "asymmetry": 0.43, "isotope": "55Mn", "quadrupole_coupling_size_MHz": 102, "highest_NQR_line_MHz": 29.7}, "Ti": {"Vzz_1e21_V_per_m2": 2.82, "asymmetry": 0.5, "isotope": "49Ti", "quadrupole_coupling_size_MHz": 16.9, "highest_NQR_line_MHz": 3.52}, "F1": {"Vzz_1e21_V_per_m2": 5.16, "asymmetry": 0.07}, "F2": {"Vzz_1e21_V_per_m2": 5.26, "asymmetry": 0.13}, "F3": {"Vzz_1e21_V_per_m2": 5.07, "asymmetry": 0.98}}}, "ground_state": {"method": "r²SCAN+U", "program": "dft", "energy_above_hull_meV_per_atom": 54, "magnetic_order": "ferromagnetic", "kind_of_order_is_decided_in_this_method": false}, "notes_on_the_results": {"notes": ["Where the asymmetry is near 1, Vzz's sign and axis say little.", "The remaining notes are on the crystal's structure and ground state.", "The magnetic order is undecided, since the lowest states are too close to rank with confidence.", "The gap depends on the order: in r²SCAN+U and on the same k-points, another state, with opposed spins and no net moment, has a gap that is 0.18 eV wider."]}, "run_times": {"this_property": ["r²SCAN+U single point with electric field gradients (12 atoms, 256 k-points, spin-polarised): 26 s on 4 vCPUs (AMD EPYC)."]}}